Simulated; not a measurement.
{"formula": "BaSr3In4", "space_group": "P4/mmm", "property": "relaxed structure and formation energy", "method": {"name": "r²SCAN", "program": "dft", "known_error": "On alloys and other crystals with few anions or none in our tests, it missed measured formation enthalpies by 0.05 eV per atom and volumes by 1.5% on average. Its competing phases and elements may have used any of our builds. Put on one zero, their energies agreed within 0.13 meV per atom in nine of ten, but about one magnetic run in fifty ended in another state."}, "notes": ["A learned potential took the relaxation's first steps, and DFT finished it. No distortion of lower symmetry was looked for, except any that an order of spins or orbitals brings, so the crystal may be unstable against one.", "The hull is built from a list of measured and predicted phases of these elements, in the same method. Most of those were relaxed by a learned potential and then loosely by DFT, which in a few left the potential's cell as it was.", "The states at the Fermi level are averaged over about 0.1 eV.", "A label such as Sr1 counts that element's sites, in the structure's order.", "The formation energy is relative to bcc Ba, fcc Sr (ferromagnetic in r²SCAN, unlike the real metal; the moments lower that metal by about 8 meV per Sr atom) and tetragonal In.", "Our list of phases has no other structure of this formula, so none was compared."], "values": {"formation_energy_eV_per_atom": -0.533, "energy_above_hull_meV_per_atom": 35, "cohesive_energy_eV_per_atom": 2.66, "band_gap_eV": 0.0, "states_at_fermi_level_per_eV_per_atom": 0.46, "unenhanced_sommerfeld_coefficient_mJ_per_K2_per_mol_of_atoms": 1.08, "density_g_per_cm3": 5.13, "volume_Å3_per_atom": 34.79, "magnetic_order": "none", "dimensions_of_bonding": 3, "is_polar": false, "nearest_neighbours_Å": {"Sr–In": 3.47, "Ba–In": 3.65}, "neighbours": {"Ba": "8 In at 3.65 Å and 6 Sr (2 at 4.09 and 4 at 4.12 Å)", "Sr1": "8 In at 3.47 Å and 2 Ba at 4.09 Å", "Sr2": "8 In at 3.65 Å, 2 Sr at 4.09 Å and 4 Ba at 4.12 Å", "Sr3": "8 In at 3.47 Å and 6 Sr (2 at 4.09 and 4 at 4.12 Å)", "In": "6 Sr (4 at 3.47 and 2 at 3.65 Å) and 2 Ba at 3.65 Å"}, "shortest_distances_of_other_pairs_Å": {"In–In": 3.78}, "lowest_mixture_of_other_formulas": [{"formula": "SrIn", "space_group": "Fdd2", "share_of_atoms": 0.75, "formation_energy_eV_per_atom": -0.564, "structure_is_from": "the Materials Project"}, {"formula": "BaIn", "space_group": "Cmcm", "share_of_atoms": 0.25, "formation_energy_eV_per_atom": -0.579, "structure_is_from": "the Materials Project"}], "energy_above_that_mixture_meV_per_atom": 35}, "structure": {"cell": {"a": 5.833, "c": 8.18}, "sites": [["Ba", "1a", 0, 0, 0], ["Sr", "1b", 0, 0, 0.5], ["Sr", "1c", 0.5, 0.5, 0], ["Sr", "1d", 0.5, 0.5, 0.5], ["In", "4i", 0, 0.5, 0.2692]], "relaxed_in": "r²SCAN", "before_relaxation": {"source": "a calculated one from the Alexandria database", "space_group": "P4/mmm", "cell": {"a": 5.794, "c": 8.363}, "sites": [["Ba", "1a", 0, 0, 0], ["Sr", "1b", 0, 0, 0.5], ["Sr", "1c", 0.5, 0.5, 0], ["Sr", "1d", 0.5, 0.5, 0.5], ["In", "4i", 0, 0.5, 0.265]]}}, "notes_on_the_results": {"notes": ["The relaxed crystal is itself among the listed phases, one from Alexandria.", "No moments survive from a start with parallel spins."]}, "run_times": {"relaxation_and_ground_state": ["The learned potential PET-MAD, first guess at the structure, which DFT may not use (8 atoms): 14 s on 4 vCPUs (AMD EPYC).", "r²SCAN single point, 4 runs (8 atoms): from 7 s (108 k-points, light settings) to 15 s (360 k-points) on 4 vCPUs (Intel Xeon), summing to 50 s.", "r²SCAN relaxation (8 atoms, 150 k-points, 3 steps): 16 s on 4 vCPUs (Intel Xeon).", "r²SCAN single point with band energies (8 atoms, 150 k-points, bands at 97 k-points): 7 s on 16 vCPUs (AMD EPYC).", "Together these used 7.2 vCPU-minutes."]}}